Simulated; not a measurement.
{"formula": "WO2Br2", "space_group": "Cc", "property": "effective masses", "method": {"name": "r²SCAN+rVV10 without spin–orbit coupling or phonons, as the bare bands' conductivity masses, averaged over each edge's carriers at 300 K", "program": "The DFT code and BoltzTraP2 26.3.1", "known_error": "In our tests against HSE06 with spin–orbit coupling, r²SCAN's mean masses were 8% off for the electrons of 12 semiconductors and 13% off for the holes of nine, which were mostly too light."}, "notes": ["The layers lie in the bc plane.", "A carrier's mass is the harmonic mean over directions.", "The distance to the next band is the least at one k-point, among the states within 0.1 eV of the edge.", "Spin–orbit coupling on its heavy atoms can change the masses markedly.", "Values are capped at 50 mₑ. A heavier mass is only rough, and the interpolation's noise can make it far too light.", "Coordinates of k are in the reciprocal axes of the conventional cell.", "The remaining notes are on the crystal's structure and ground state.", "The gap in r²SCAN+rVV10 is typically 20 to 30% too narrow, by our tests.", "With spin–orbit coupling a gap in r²SCAN+rVV10 is usually too narrow, so it needn't be nearer the real one than the gap without."], "values": {"electron_mass_mₑ": 0.62, "electron_masses_by_direction_mₑ": {"along c": 0.32, "along b": 0.58, "normal to the bc plane": "over 50"}, "electron_mass_within_layers_mₑ": 0.41, "electron_density_of_states_mass_mₑ": 1.8, "effective_density_of_conduction_states_at_300_K_per_cm3": 5.8e+19, "conduction_bottom_at": "zone-boundary point k = (1, 0, 0)", "distance_to_the_next_conduction_band_eV": 0.23, "hole_mass_mₑ": 1.2, "hole_masses_by_direction_mₑ": {"along c": 0.59, "normal to the bc plane": 1.5, "along b": 12}, "hole_mass_within_layers_mₑ": 1.1, "hole_density_of_states_mass_mₑ": 3.8, "effective_density_of_valence_states_at_300_K_per_cm3": 1.9e+20, "valence_top_at": "near k = (0, 0.27, 0)", "distance_to_the_next_valence_band_eV": 0.02}, "structure": {"cell": {"a": 15.64, "b": 3.86, "c": 7.568, "beta": 103.96}, "sites": [["W", "4a", 0, 0.0575, 0], ["O", "4a", 0, 0.0064, 0.7649], ["O", "4a", 0, 0.4878, 0.5137], ["Br", "4a", 0.1605, 0.0083, 0.6072], ["Br", "4a", 0.3395, 0.4918, 0.9472]], "relaxed_in": "r²SCAN+rVV10", "starting_structure": "a calculated one from the Open Quantum Materials Database"}, "ground_state": {"method": "r²SCAN+rVV10", "program": "dft", "energy_above_hull_meV_per_atom": 0, "magnetic_order": "none"}, "notes_on_the_results": {"notes": ["Electrons, whose edge lies at the zone-boundary point k = (1, 0, 0): 0.32 mₑ along c, 0.58 along b and 1800 normal to the bc plane, with a harmonic mean of 0.62. Within the layers the mass runs from 0.32 mₑ along c to 0.58 along b, with a harmonic mean of 0.41. Their density-of-states mass, with all bands and valleys, is 1.75 mₑ. At the edge's own wavevector, the next band lies 0.48 eV higher. Among the states within 0.1 eV of the edge, that vertical distance falls to about 0.23 eV."]}, "run_times": {"this_property": ["r²SCAN+rVV10 single point with band energies, 5 runs (10 atoms, 36 k-points): from 9 s (bands at 80 k-points) to 15 s (bands at 320 k-points) on 16 vCPUs (AMD EPYC), summing to 61 s.", "r²SCAN+rVV10 single point with band energies (10 atoms, 36 k-points, bands at 2 k-points): 4 s on 4 vCPUs (AMD EPYC).", "BoltzTraP2, band interpolation and Boltzmann transport (10 atoms, 7 bands, 592 irreducible k-points): 7 s on 4 vCPUs (AMD EPYC).", "Together these used 17 vCPU-minutes."]}}